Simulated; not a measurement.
{"formula": "C6H12CuN2O4", "space_group": "P2_1/c", "property": "orbital make-up of the electronic states", "method": {"name": "r²SCAN+rVV10, with Löwdin's projections of the states", "program": "our DFT code", "known_error": "In our tests on 61 crystals, our DFT code and VASP agreed within 0.05 eV on a centre and 1 point on a share nine times in ten, but another choice of orbitals often changes a share by 10 to 60% of itself, and typically moves a centre by 0.1 eV, or by 0.3 for an early metal's d and 0.7 for a metal's p."}, "notes": ["Our DFT code projects the states on free atoms' orbitals, made orthogonal by Löwdin's method, and our own script averages over energy, so counts and shares are approximate.", "A shell's centre is the mean energy of the middle 80% of its filled states, over all its element's atoms, and its marks are the means around their 10% and 90% points. Its count includes its share of the bonds, so a formally empty shell has one too.", "What a shell has below the lowest energy that is counted, as in the 2s bands of N, O and F, is left out, so its count can be short.", "Energies are from the valence-band top, and states are counted down to −12 eV. A shell may have gaps between its marks, so its centre is a mean and needn't be a level. Weight in a distant band can pull a mark far out, and the centre too.", "The shares of the highest filled and the lowest empty state are means over any states that are degenerate with them. Those within 0.3 eV can differ, since a flatter band nearby can outweigh that state.", "The rest of the states lies in shells that aren't named, such as most elements' outer s, or in no orbital, as between the atoms. Most metals' empty p shells aren't projected on, so their neighbours' counts and shares take in part of that weight.", "The remaining notes are on the crystal's structure and ground state.", "r²SCAN binds monovalent Cu in oxides too weakly against divalent Cu and the metal, by about 0.1 eV for each Cu atom in our test against measurement. So it makes Cu₂O unstable against CuO and Cu, though the real one is stable.", "Without a U, the gap in r²SCAN+rVV10 of a compound with moments on an open d shell can be several times too narrow.", "r²SCAN+rVV10 can choose the wrong magnetic order, or give one to a crystal that really has none."], "caution": "The crystal's structure or ground state is in some doubt; see the notes after the results.", "structure": {"cell": {"a": 7.763, "b": 5.737, "c": 8.949, "beta": 90.22}, "sites": [["N", "4e", 0.1978, 0.154, 0.8978], ["H", "4e", 0.1437, 0.2369, 0.8076], ["H", "4e", 0.2187, 0.0335, 0.5175], ["H", "4e", 0.3439, 0.23, 0.0865], ["H", "4e", 0.3702, 0.6142, 0.4411], ["H", "4e", 0.3978, 0.0102, 0.7614], ["H", "4e", 0.4105, 0.1184, 0.4226], ["Cu", "2a", 0, 0, 0], ["C", "4e", 0.1848, 0.7334, 0.2857], ["C", "4e", 0.3022, 0.5422, 0.3442], ["C", "4e", 0.2993, 0.1806, 0.4862], ["O", "4e", 0.04, 0.751, 0.3537], ["O", "4e", 0.2326, 0.6368, 0.6834]], "relaxed_in": "r²SCAN+rVV10", "starting_structure": "a measured one from the Crystallography Open Database"}, "values": {"filled_shells": {"N 2p": {"electrons_per_atom": 3.5, "centre_eV": -5.69, "lower_mark_eV": -8.8, "upper_mark_eV": -1.9}, "H 1s": {"electrons_per_atom": 0.6, "centre_eV": -5.69, "lower_mark_eV": -8.8, "upper_mark_eV": -3.1}, "Cu 3d": {"electrons_per_atom": 9.3, "centre_eV": -2.05, "lower_mark_eV": -4.2, "upper_mark_eV": -0.6}, "C 2p": {"electrons_per_atom": 2.5, "centre_eV": -6.07, "lower_mark_eV": -8.6, "upper_mark_eV": -3.4}, "O 2p": {"electrons_per_atom": 4.7, "centre_eV": -3.94, "lower_mark_eV": -7.9, "upper_mark_eV": -1.2}}, "shares_within_0.3_eV_of_the_valence_band_top_percent": {"Cu 3d": 37, "O 2p": 30, "N 2p": 22, "H 1s": 4, "C 2p": 2, "the rest": 6}, "shares_within_0.3_eV_of_the_conduction_band_bottom_percent": {"Cu 3d": 59, "O 2p": 16, "N 2p": 15, "H 1s": 2, "C 2p": 1, "the rest": 6}, "shares_of_the_highest_filled_state_percent": {"Cu 3d": 32, "O 2p": 32, "N 2p": 24, "H 1s": 4, "C 2p": 2, "the rest": 6}, "shares_of_the_lowest_empty_state_percent": {"Cu 3d": 59, "O 2p": 16, "N 2p": 14, "H 1s": 3, "C 2p": 1, "the rest": 6}}, "ground_state": {"method": "r²SCAN+rVV10", "program": "our DFT code", "energy_above_hull_meV_per_atom": 153, "magnetic_order": "antiferromagnetic", "kind_of_order_is_decided_in_this_method": false}, "notes_on_the_results": {"notes": ["The remaining notes are on the crystal's structure and ground state.", "Its volume ends 6% smaller than in the measured structure from which it began. The calculation leaves out thermal and zero-point expansion.", "The magnetic order is undecided, since the lowest states are too close to rank with confidence.", "The gap depends on the order: in r²SCAN+rVV10 and on the same k-points, another state, with a net moment of 1.0 μB per formula unit, has a gap that is 0.07 eV narrower."]}, "run_times": {"this_property": ["Our DFT code, r²SCAN+rVV10 single point with density of states (50 atoms, 60 k-points, 490-point k-mesh for the density of states, spin-polarised): 2.7 min on 16 vCPUs (AMD EPYC)."]}}